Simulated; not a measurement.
{"material": "amorphous Ti₃₉Si₃₇Hf₂₄ oxide", "nominal_atomic_percent": {"Hf": 8.0, "O": 66.67, "Si": 12.33, "Ti": 13.0}, "how_its_cells_were_made": "The learned potential PET-MAD-S 1.6 cooled 6 melts of about 100 atoms (starting temperature 3900 to 4400 K) at 85 to 96 K/ps, with its pressure corrected to DFT's, to 45% of their starting temperature, and then to 300 K in a few ps. VASP, in r²SCAN+rVV10 without spin, then relaxed each glass's atoms and volume at 0 K. Springs kept the hot anions from pairing. So fast a quench leaves more disorder than a real glass has, and the composition may really crystallise or unmix.", "cells": 6, "density": {"method": "The volume that VASP's r²SCAN+rVV10 gave after the learned potential's quench.", "known_error": "It was 4% from the measured density (root mean square) in 45 oxide glasses and dense films.", "g_per_cm3": 4.58}, "thermal_conductivity": {"method": "Calculated by the harmonic theory of Allen and Feldman, in r²SCAN+rVV10 without spin, by our plane-wave PAW DFT code. That relaxed each cell's atoms again at its volume, to 0.003 eV/Å, and found its force constants by perturbation theory, at 500 eV and Γ. They were interpolated to 4×4×4 wavevectors, with the long-ranged forces of the Born charges. A mode's diffusivity sums its couplings to the others by the heat flux, and we gave that sum's delta function a Gaussian's standard deviation of 1.3 meV, which is four spacings of the lower half of the modes. The modes have Bose–Einstein statistics, and the structure is frozen at every temperature. Anharmonicity, the long free paths of sound waves, any electrons' heat and a film's interfaces are left out.", "known_error": "It usually reads low, and it failed its check on films. For about 55 bulk oxide glasses at room temperature, it gave a median 0.8 of the measured value, and 0.65 to 1.1 for eight in ten. About a quarter of those were measured as diffusivities, which we multiplied by our own heat capacities. For 19 oxide and nitride films the median was 0.8 too, but that range was 0.5 to 1.6, and it predicted the changes between one laboratory's films no better than assuming none. In–Zn and In–Ga–Zn oxides read 0.45 to 0.75, and no oxide of Hf or Zr could be checked. Other temperatures are nearly unchecked, and the cold values can be much lower still, as Si₃N₄'s was at 100 K.", "numerical_tests": "In tests on three to fourteen oxide cells each, other k-points, a higher cutoff or HSE06 moved the value at 300 K by under 2%. Twice the atoms moved Al₂O₃'s by 2%, and SiO₂'s by −1 ± 8%. VASP's force constants, with our own sum, agreed within 3% in two cells.", "at_300_k_w_per_m_k": 0.811, "its_standard_error_over_the_cells": 0.03, "by_cell_at_300_k_w_per_m_k": {"1": 0.888, "2": 0.787, "3": 0.795, "4": 0.716, "5": 0.87, "6": 0.808}, "thermal_diffusivity_at_300_k_mm2_per_s": 0.36, "by_temperature_w_per_m_k": {"100 K": 0.387, "150 K": 0.544, "200 K": 0.66, "250 K": 0.746, "300 K": 0.811, "400 K": 0.897, "500 K": 0.95, "600 K": 0.983}}, "minimum_thermal_conductivity": {"method": "Cahill and Pohl's formula, for comparison, with the speeds of sound from Voigt's averages of VASP's r²SCAN+rVV10 elastic constants. For those a learned potential proposed how the ions follow a strain.", "known_error": "For about 75 oxides and nitrides, the value at 300 K was a median 1.0 times the measured one, and 0.7 to 1.6 for eight in ten. Such cells' Young's moduli average about a fifth under the measured ones, so the speeds are probably a tenth low.", "longitudinal_and_transverse_speeds_km_per_s": [5.32, 2.9], "at_300_k_w_per_m_k": 1.0, "at_high_temperature_w_per_m_k": 1.1}, "thermodynamics": {"method": "Our harmonic sums over the same r²SCAN+rVV10 modes of our DFT code, at constant volume.", "known_error": "They weren't checked against measurements. They leave out anharmonicity, expansion, the glass transition and the configurational entropy.", "heat_capacity_j_per_g_k": {"100 K": 0.186, "150 K": 0.289, "200 K": 0.372, "250 K": 0.438, "300 K": 0.49, "400 K": 0.562, "500 K": 0.607, "600 K": 0.637}, "vibrational_entropy_at_300_k_j_per_k_and_mole_of_atoms": 16.8, "zero_point_energy_mev_per_atom": 84.3}, "vibrations": {"method": "Our sums over the same harmonic r²SCAN+rVV10 modes and Allen–Feldman diffusivities of our DFT code, with the cells pooled. A participation ratio is 1 where all atoms share a mode's energy equally.", "known_error": "They weren't checked against measurements. In four cells of various glasses, VASP's wavenumbers agreed within about 5 cm⁻¹ (root mean square). So small a cell describes the lowest band poorly, and overstates a localised mode's participation ratio.", "columns": ["per cent of the modes", "their mean diffusivity in mm²/s", "per cent of the conductivity at 300 K", "their mean participation ratio at Γ", "per cent of the infrared intensity at Γ, by the Born charges of every cell"], "by_wavenumber_per_cm": {"0 to 100": [7.0, 0.637, 17.9, 0.22, 0.5], "100 to 200": [14.8, 0.439, 25.4, 0.38, 2.6], "200 to 300": [15.1, 0.355, 19.5, 0.43, 6.1], "300 to 400": [14.1, 0.31, 14.2, 0.42, 12.3], "400 to 500": [11.8, 0.267, 9.0, 0.36, 13.7], "500 to 600": [9.5, 0.261, 5.8, 0.31, 12.4], "600 to 700": [7.1, 0.269, 3.7, 0.27, 11.6], "700 to 800": [5.1, 0.229, 1.8, 0.19, 9.6], "800 to 900": [4.5, 0.186, 1.0, 0.15, 8.9], "900 to 1000": [5.0, 0.19, 0.9, 0.15, 10.0], "1000 to 1100": [4.4, 0.252, 0.8, 0.13, 9.1], "1100 to 1200": [1.4, 0.177, 0.1, 0.05, 2.9], "1200 to 1300": [0.1, 0.031, 0.0, 0.03, 0.2]}}, "dielectric_response": {"method": "Perturbation theory in r²SCAN+rVV10 by our DFT code, on a shifted 2×2×2 mesh, with the ions' part from the harmonic modes at Γ. One soft mode can dominate that part in a cell, so these are medians over every cell.", "known_error": "These weren't themselves checked against measurements. In 356 oxide cells both constants were a median 2% above those of a method in VASP, whose static constant erred by about 25% against measured oxides. That one was 1.6 to 1.8 times too high for five of nine films with much La or Zr, and only 0.4 to 0.6 of the four highest measured constants, those of Nb₂O₅, SrTa₂O₆, LaLuO₃ and a bismuth borate.", "electronic_dielectric_constant": 3.73, "static_dielectric_constant": 13.1, "mean_born_charges_e": {"Hf": 4.96, "O": -2.16, "Si": 3.74, "Ti": 4.51}}, "run_times": ["r²SCAN+rVV10 relaxation, perturbation theory with a field and Allen–Feldman sums in our DFT code, 6 runs (99 to 102 atoms): 512 to 753 s each on 16 vCPUs (AMD EPYC)."]}